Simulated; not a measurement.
{"formula": "Tl2Co3AcF12", "space_group": "R-3", "property": "a calculation that gave no result", "of": {"calculation": "a sum over the Fermi surface"}, "method": {"name": "a sum over the Fermi surface, for the crystal as relaxed in r²SCAN+U (U = 2.3 eV on Co)", "program": "dft"}, "notes": ["The remaining notes are on the crystal's structure and ground state.", "r²SCAN+U can choose the wrong magnetic order, or give one to a crystal that really has none.", "With a U, an order of the d orbitals can distort a crystal far more than it really does."], "caution": "The crystal's structure or ground state is in some doubt; see the notes after the results.", "structure": {"cell": {"a": 7.599, "c": 16.454}, "sites": [["Tl", "6c", 0, 0, 0.3874], ["Co", "9d", 0.5, 0, 0.5], ["Ac", "3a", 0, 0, 0], ["F", "18f", 0.0402, 0.5173, 0.3821], ["F", "18f", 0.0951, 0.5489, 0.8056]], "relaxed_in": "r²SCAN+U (U = 2.3 eV on Co)", "starting_structure": "a calculated one from the Alexandria database"}, "ground_state": {"method": "r²SCAN+U", "program": "dft", "energy_above_hull_meV_per_atom": 54, "magnetic_order": "ferromagnetic", "kind_of_order_is_decided_in_this_method": false}, "notes_on_the_results": {"notes": ["The sums over the Fermi surface didn't settle. Its pockets are too small for the densest k-meshes that were used.", "The remaining notes are on the crystal's structure and ground state.", "The crystal's structure is within 0.1 Å of space group R-3m.", "The crystal's relaxation began in space group R-3m with 18 atoms in the primitive cell, and didn't keep that symmetry.", "The magnetic order is undecided, since the lowest states are too close to rank with confidence.", "The ground state's Fermi level lies about 0.3 eV above a gap of about 0.4 eV, with 2 electrons between them for every 18 atoms, and about 0.2 eV below a gap of about 2.6 eV, with 1 hole between them for every 18 atoms.", "The crystal comes out as a metal with its U, which suits insulators: a U favours moments, and an order of charges or orbitals that would open a gap can be missed."]}, "run_times": {"this_calculation": ["r²SCAN+U single point with band energies, 33 runs (18 atoms, 400 k-points, spin-polarised): from 68 s (bands at 422 k-points) to 4.5 min (bands at 423 k-points) on 16 vCPUs, summing to 92 min.", "BoltzTraP2, band interpolation and Boltzmann transport, 5 runs (18 atoms, 3 bands): from 2 s (134 irreducible k-points) to 37 s (2,940 irreducible k-points) on 4 vCPUs, summing to 52 s.", "BoltzTraP2, band interpolation and Boltzmann transport (18 atoms, 3 bands, 8,455 irreducible k-points): 3.0 min on 32 vCPUs (AMD EPYC).", "Together these used 26 vCPU-hours."]}}